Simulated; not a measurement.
{"formula": "Cr4MnGa", "space_group": "C2/m", "property": "orbital make-up of the electronic states", "method": {"name": "r²SCAN, with Löwdin's projections of the states", "program": "our DFT code", "known_error": "In our tests on 61 crystals, our DFT code and VASP agreed within 0.05 eV on a centre and 1 point on a share nine times in ten, but another choice of orbitals often changes a share by 10 to 60% of itself, and typically moves a centre by 0.1 eV, or by 0.3 for an early metal's d and 0.7 for a metal's p."}, "notes": ["Our DFT code projects the states on free atoms' orbitals, made orthogonal by Löwdin's method, and our own script averages over energy, so counts and shares are approximate.", "A shell's centre is the mean energy of the middle 80% of its filled states, over all its element's atoms, and its marks are the means around their 10% and 90% points. Its count includes its share of the bonds, so a formally empty shell has one too.", "Energies are from the Fermi level, and states are counted down to −12 eV, or −17 for Cr 3d, Ga 4s and Ga 4p. A shell may have gaps between its marks, so its centre is a mean and needn't be a level. Weight in a distant band can pull a mark far out, and the centre too.", "Densities of states are of both spins, and are converged to about 5%, except beside narrow peaks and in dips. Those at the Fermi level are averaged over about 0.1 eV, so beside a steep edge they take in its tail.", "The rest of the states lies in shells that aren't named, such as most elements' outer s, or in no orbital, as between the atoms. Most metals' empty p shells aren't projected on, so their neighbours' counts and shares take in part of that weight.", "The remaining notes are on the crystal's structure and ground state.", "r²SCAN puts the magnetic metals Cr, Fe and Co too low in energy beside many of their compounds, so one that has been made can seem unstable, most of all where that element is among its competing phases.", "r²SCAN can give a metal moments that are too large, or that the real one lacks, and can choose the wrong order.", "r²SCAN's large moments on Cr made several metals' volumes over 5% too large in our tests."], "values": {"filled_shells": {"Cr 3d": {"electrons_per_atom": 5.1, "centre_eV": -2.51, "lower_mark_eV": -4.2, "upper_mark_eV": -1.2}, "Mn 3d": {"electrons_per_atom": 5.6, "centre_eV": -3.34, "lower_mark_eV": -4.5, "upper_mark_eV": -1.5}, "Ga 4s": {"electrons_per_atom": 1.2, "centre_eV": -7.72, "lower_mark_eV": -9.1, "upper_mark_eV": -3.1}, "Ga 4p": {"electrons_per_atom": 2.7, "centre_eV": -3.69, "lower_mark_eV": -5.8, "upper_mark_eV": -1.3}}, "states_at_the_fermi_level_per_eV_per_atom": 0.74, "mean_states_per_eV_per_atom_in_ranges_from_the_fermi_level": {"−1.5 to 0 eV": 0.46, "−0.3 to 0 eV": 0.45, "0 to 0.3 eV": 0.56, "0 to 1.5 eV": 1.11}, "shares_at_the_fermi_level_percent": {"Cr 3d": 62, "Mn 3d": 16, "Ga 4p": 8, "Ga 4s": 2, "the rest": 11}, "states_at_the_fermi_level_per_eV_per_atom_of_its_element": {"Cr 3d": 0.68, "Mn 3d": 0.72, "Ga 4s": 0.11, "Ga 4p": 0.35}}, "structure": {"cell": {"a": 8.983, "b": 4.233, "c": 5.192, "beta": 124.51}, "sites": [["Cr", "4i", 0.3274, 0, 0.1545], ["Cr", "4i", 0.3391, 0, 0.6643], ["Mn", "2a", 0, 0, 0], ["Ga", "2c", 0, 0, 0.5]], "relaxed_in": "r²SCAN", "starting_structure": "a calculated one from the Alexandria database"}, "ground_state": {"method": "r²SCAN", "program": "our DFT code", "energy_above_hull_meV_per_atom": 51, "magnetic_order": "antiferromagnetic"}, "notes_on_the_results": {"notes": ["Within 1.5 eV of the Fermi level the density of states, per eV and atom and averaged over about 0.1 eV, is highest (1.82) at +1.10 eV. Within 1.5 eV of the Fermi level it is lowest (0.12) at −0.50 eV."]}, "run_times": {"this_property": ["Our DFT code, r²SCAN single point with density of states (12 atoms, 315 k-points, 1,872-point k-mesh for the density of states, spin-polarised): 68 s on 16 vCPUs (AMD EPYC)."]}}